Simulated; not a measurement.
{"material": "Ca₂N on AlGaAs₂(110)", "family": "metallic compounds on III–V and II–VI semiconductors", "design": {"semiconductor": "AlGaAs2", "face": "(110)", "contact": "Ca2N"}, "name": "Ca₂N on AlGaAs₂(110)", "semiconductor": "AlGaAs2", "semiconductor_face": "(110)", "contact": "Ca2N", "contact_structure": "relaxed from COD 2200084", "contact_space_group": "R-3m", "spin": "none, so any magnetic order is left out", "terminating_element": null, "segregated_element": null, "method": "Periodic cells of alternating semiconductor and contact, each with two interfaces and its own orientation of the contact, which takes the strain. The learned potential PET-MAD chose each cell's endings and arrangement. Our DFT code then relaxed all but the semiconductor's middle in r²SCAN (PAW, 480 eV). A barrier joins r²SCAN's Fermi level to the bulk's HSE06 band edges through the electrostatic potential in that middle, with spin–orbit coupling in the valence edge. It and the interface energy are means of the cell's two interfaces. The interface energy is against the bulk semiconductor and the strained contact, whose strain energy is the learned potential's, at the chemical potentials given, which are in the middle of any range that is left free, and against the pure element for any added atoms. That with no reservoir has each cell at the potentials that favour it least, of those that the two crystals allow with the difference between the two mixed elements held as given. A relaxation has settled once its forces are under 0.12 eV/Å and the next step promises under 0.03 eV, or once they are under 0.35 eV/Å and two steps have gained under 0.03 eV.", "check_against_measurements": {"summary": "This method failed its comparison with measurements on such contacts. Against 47 published barriers of cleanly laid contacts on III–V crystals, nearly all pure metals and two on an antimony-covered face, it was 0.30 eV off (root mean square), and 0.19 eV too low on average. The difference between two contacts on one crystal was 0.22 eV off, which is worse than the 0.17 eV of predicting none, though the difference between two semiconductors under one metal did beat that. These compounds, the ordered alloys and interface energies are unchecked. So these values are this method's, and aren't known to be a real contact's.", "properties": {}}, "notes": ["arsenic's chemical potential is against its layers as r²SCAN relaxed them, which lie much further apart than in grey arsenic", "every interface is clean and at 0 K; the search lets the outer 3 to 4 Å of each crystal mix, which for a reactive metal can take up most or all of the contact, as that may be only 11 Å thick", "the search is short and can miss the lowest arrangement, and the barriers have no image lowering or band bending", "the k-mesh is shifted to leave out the zone's centre, so states at a band's very edge aren't sampled; a negative barrier means that the Fermi level lies in the band, and its size is rough", "VASP supplied the band edges' small steps from the k-mesh to the true extrema, and the spin–orbit shift", "the two mixed elements' chemical potentials differ as the energies of formation of AlAs and GaAs do, or as nearly as the contact allows", "AlGaAs₂ is an ordered crystal, which stands for the alloy with equal parts", "a parent compound's calculated gap is 0.2 to 0.4 eV too narrow, so this crystal's is probably narrower than the real alloy's"], "caution": "Some of these results are doubtful; see the notes after them.", "electron_barrier_eV": 0.72, "hole_barrier_eV": 1.02, "hse06_band_gap_eV": 1.74, "interface_energy_J_per_m2": -0.27, "interface_energy_with_no_reservoir_J_per_m2": -0.19, "values_are": "means over the cells", "cells_without_a_result": 0, "barrier_standard_error_eV": 0.16, "barrier_standard_error_is": "from the difference between a cell's two interfaces", "chemical_potentials_against_the_elements_eV": {"Al": -0.79, "Ga": -0.45, "As": -0.45, "Ca": -0.67, "N": -1.35}, "cells": [{"contact_face": "(0001)", "contact_strains_percent": [5.7, -3.6], "area_angstrom2": 113.8, "formula": "Al35As75Ca62Ga38N30", "electron_barrier_eV": 0.81, "hole_barrier_eV": 0.93, "interface_energy_J_per_m2": -0.34, "rough_electron_barriers_at_the_semiconductors_upper_and_lower_faces_from_the_field_in_its_middle_eV": [0.5, 1.11], "k_mesh": [4, 2, 1], "largest_force_eV_per_angstrom": 0.068, "relaxation_settled": true, "thickest_mixed_layer_angstrom": 1.4, "contact_atoms": 92, "contact_atoms_over_3.6_angstrom_from_the_semiconductors": 70, "structure_from_the_learned_potential": {"lattice_angstrom": [[4.015, 5.667, 0.0], [-12.044, 11.333, 0.0], [-4.612, 0.73, 48.608]], "species": ["Ca", "Ca", "Ca", "Ca", "Ca", "Ca", "Ca", "Ca", "Ca", "Ca", "N", "N", "N", "N", "N", "N", "N", "N", "N", "N", "Ca", "Ca", "Ca", "Ca", "Ca", "Ca", "Ca", "Ca", "Ca", "Ca", "As", "As", "Ga", "As", "Ga", "As", "As", "Ga", "Ga", "Ca", "Al", "Al", "Al", "Al", "As", "Al", "As", "As", "As", "As", "As", "As", "As", "As", "As", "Ga", "Ga", "Ga", "Ga", "Ga", "Al", "Al", "Al", "Al", "Al", "As", "As", "As", "As", "As", "Ga", "As", "Ga", "As", "Ga", "As", "Ga", "As", "Ga", "As", "Al", "Al", "Al", "Al", "Al", "As", "As", "As", "As", "As", "Ga", "As", "Ga", "As", "Ga", "As", "Ga", "As", "Ga", "As", "Al", "Al", "Al", "Al", "Al", "As", "As", "As", "As", "As", "Ga", "As", "Ga", "As", "Ga", "As", "Ga", "As", "Ga", "As", "Al", "Al", "Al", "Al", "Al", "As", "As", "As", "As", "As", "Ga", "As", "Ga", "As", "Ga", "As", "Ga", "As", "Ga", "As", "As", "As", "As", "As", "As", "Al", "Al", "Al", "Al", "Al", "Ga", "Ga", "Ga", "Ga", "Ga", "As", "As", "As", "As", "As", "As", "As", "As", "As", "Al", "As", "Al", "Al", "Al", "Al", "Ca", "Ga", "Ga", "As", "As", "Ga", "Ga", "As", "As", "As", "Ca", "Ca", "Ca", "Ca", "Ca", "Ca", "Ca", "Ca", "Ca", "Ca", "N", "N", "N", "N", "N", "N", "N", "N", "N", "N", "Ca", "Ca", "Ca", "Ca", "Ca", "Ca", "Ca", "Ca", "Ca", "Ca", "Ca", "Ca", "Ca", "Ca", "Ca", "Ca", "Ca", "Ca", "Ca", "Ca", "N", "N", "N", "N", "N", "N", "N", "N", "N", "N", "Ca", "Ca", "Ca", "Ca", "Ca", "Ca", "Ca", "Ca", "Ca", "Ca"], "cartesian_positions_angstrom": [[-4.91, 14.321, -19.172], [-6.931, 11.432, -19.119], [-5.322, 8.043, -19.113], [-8.519, 14.897, -19.102], [-3.343, 10.808, -19.099], [-10.524, 12.04, -19.066], [-3.728, 4.579, -19.046], [-1.688, 7.444, -19.003], [-0.092, 4.092, -18.953], [1.888, 6.928, -18.954], [-6.784, 13.545, -18.034], [-7.247, 7.283, -18.017], [-8.812, 10.706, -17.963], [-3.62, 6.698, -17.929], [1.654, 2.801, -17.886], [3.643, 5.617, -17.898], [-1.652, 9.508, -17.888], [-2.015, 3.337, -17.83], [-5.193, 10.083, -17.824], [0.032, 6.142, -17.716], [-5.504, 5.916, -16.73], [-5.072, 12.206, -16.727], [-8.569, 12.8, -16.651], [-6.548, 15.55, -16.568], [-7.028, 9.286, -16.571], [-1.912, 5.359, -16.56], [-3.48, 8.672, -16.536], [-0.123, 1.909, -16.527], [1.907, 4.785, -16.511], [0.164, 8.23, -16.419], [-5.689, 7.506, -14.359], [-6.384, 13.274, -14.35], [-3.996, 5.459, -14.231], [-10.204, 12.796, -14.17], [-8.092, 11.319, -14.171], [2.015, 7.223, -14.146], [-2.009, 7.163, -14.143], [-8.114, 16.792, -14.155], [0.017, 6.081, -13.534], [-4.049, 12.469, -12.992], [-5.817, 8.621, -12.153], [-6.225, 14.346, -12.139], [-10.05, 14.082, -12.107], [-2.052, 2.875, -12.056], [-8.009, 9.916, -12.112], [-1.939, 8.458, -12.027], [-4.025, 4.298, -12.035], [-3.852, 9.911, -12.032], [0.008, 4.224, -12.006], [-8.194, 15.681, -11.965], [-5.998, 12.755, -10.16], [-6.026, 7.119, -10.126], [-10.04, 12.725, -10.052], [1.989, 7.129, -10.026], [-1.988, 7.054, -10.022], [-8.013, 11.301, -10.071], [-4.027, 5.676, -10.03], [-3.971, 11.258, -9.991], [-8.069, 17.027, -9.962], [0.014, 5.652, -9.966], [-6.008, 14.134, -8.079], [-6.033, 8.482, -8.06], [-10.022, 14.142, -8.04], [-2.003, 8.489, -8.031], [-2.025, 2.851, -8.013], [-8.026, 9.904, -8.043], [-4.03, 4.256, -8.024], [-8.02, 15.554, -8.013], [0.014, 4.215, -8.002], [-4.02, 9.89, -7.992], [-8.029, 11.333, -6.022], [-6.022, 12.756, -6.022], [-4.015, 5.667, -6.022], [-2.007, 7.089, -6.022], [-4.015, 11.333, -6.022], [-6.022, 7.089, -6.022], [4.015, 5.667, -6.022], [-10.037, 12.756, -6.022], [0.0, 5.667, -6.022], [2.007, 7.089, -6.022], [-6.022, 14.167, -4.015], [-2.007, 8.5, -4.015], [-6.022, 8.5, -4.015], [2.007, 2.833, -4.015], [-2.007, 2.833, -4.015], [-8.029, 9.911, -4.015], [-4.015, 4.245, -4.015], [-4.015, 9.911, -4.015], [-8.029, 15.578, -4.015], [0.0, 4.245, -4.015], [-8.029, 11.333, -2.007], [-6.022, 12.756, -2.007], [-4.015, 5.667, -2.007], [-2.007, 7.089, -2.007], [-4.015, 11.333, -2.007], [-6.022, 7.089, -2.007], [4.015, 5.667, -2.007], [-10.037, 12.756, -2.007], [0.0, 5.667, -2.007], [2.007, 7.089, -2.007], [-6.022, 14.167, 0.0], [-2.007, 8.5, 0.0], [-6.022, 8.5, 0.0], [2.007, 2.833, 0.0], [-2.007, 2.833, 0.0], [-8.029, 9.911, 0.0], [-4.015, 4.245, 0.0], [-4.015, 9.911, 0.0], [-8.029, 15.578, 0.0], [0.0, 4.245, 0.0], [-8.029, 11.333, 2.007], [-6.022, 12.756, 2.007], [-4.015, 5.667, 2.007], [-2.007, 7.089, 2.007], [-4.015, 11.333, 2.007], [-6.022, 7.089, 2.007], [4.015, 5.667, 2.007], [-10.037, 12.756, 2.007], [0.0, 5.667, 2.007], [2.007, 7.089, 2.007], [-6.022, 14.167, 4.015], [-2.007, 8.5, 4.015], [-6.022, 8.5, 4.015], [2.007, 2.833, 4.015], [-2.007, 2.833, 4.015], [-8.029, 9.911, 4.015], [-4.015, 4.245, 4.015], [-4.015, 9.911, 4.015], [-8.029, 15.578, 4.015], [0.0, 4.245, 4.015], [-8.029, 11.333, 6.022], [-6.022, 12.756, 6.022], [-4.015, 5.667, 6.022], [-2.007, 7.089, 6.022], [-4.015, 11.333, 6.022], [-6.022, 7.089, 6.022], [4.015, 5.667, 6.022], [-10.037, 12.756, 6.022], [0.0, 5.667, 6.022], [2.007, 7.089, 6.022], [-8.051, 15.539, 7.986], [-8.034, 9.916, 8.02], [-3.995, 9.894, 8.019], [-4.006, 4.219, 8.021], [-0.017, 4.221, 8.038], [-6.024, 8.517, 8.011], [-6.015, 14.163, 8.019], [-10.067, 14.137, 8.046], [-1.996, 8.476, 8.043], [-2.008, 2.783, 8.085], [-4.052, 5.718, 9.939], [-8.022, 16.874, 9.988], [-8.016, 11.359, 9.989], [-3.984, 11.325, 9.998], [-0.018, 5.606, 10.059], [-5.978, 12.743, 10.02], [-6.043, 7.145, 10.039], [-10.064, 12.726, 10.087], [-2.002, 7.07, 10.079], [1.987, 7.055, 10.181], [-4.203, 4.343, 11.976], [-7.914, 15.51, 12.036], [-8.008, 9.966, 12.041], [-4.009, 9.976, 12.033], [-5.953, 14.122, 12.035], [-0.043, 4.176, 12.077], [-9.911, 14.253, 12.046], [-5.984, 8.563, 12.057], [-2.11, 8.46, 12.116], [-2.264, 2.946, 12.196], [-0.114, 1.078, 12.898], [-7.899, 11.812, 13.588], [-4.112, 6.114, 13.586], [-5.841, 12.886, 14.161], [-6.098, 7.315, 14.17], [-3.916, 11.114, 14.231], [-0.048, 5.333, 14.259], [-2.058, 7.139, 14.221], [-9.781, 13.1, 14.316], [1.586, 7.412, 14.357], [-7.595, 13.825, 16.527], [-5.854, 10.422, 16.569], [-9.558, 11.038, 16.582], [-3.904, 13.203, 16.578], [-2.292, 9.901, 16.629], [0.855, 3.193, 16.634], [2.857, 5.996, 16.646], [-4.246, 7.112, 16.658], [-2.599, 3.728, 16.657], [-0.618, 6.603, 16.755], [-7.404, 15.912, 17.725], [-7.807, 9.672, 17.737], [-4.137, 9.122, 17.929], [-6.126, 6.284, 17.926], [-5.739, 12.453, 17.92], [-9.341, 13.043, 17.948], [-0.485, 8.647, 17.956], [-0.906, 2.372, 17.96], [-2.488, 5.784, 17.983], [1.133, 5.191, 18.034], [-5.647, 14.556, 18.984], [-7.634, 11.71, 19.05], [-6.047, 8.359, 19.066], [-11.246, 12.316, 19.074], [-9.208, 15.144, 19.087], [-4.011, 11.187, 19.114], [-4.391, 5.018, 19.13], [-2.384, 7.857, 19.16], [-0.774, 4.44, 19.185], [1.248, 7.287, 19.193], [-7.522, 15.863, 23.035], [-9.53, 13.026, 23.039], [-1.097, 2.27, 23.059], [0.911, 5.105, 23.06], [-2.7, 5.669, 23.065], [-6.314, 6.229, 23.052], [-0.693, 8.501, 23.066], [-4.308, 9.061, 23.052], [-7.922, 9.625, 23.036], [-5.914, 12.458, 23.038], [-11.394, 12.259, 24.285], [-9.385, 15.091, 24.285], [-0.955, 4.333, 24.307], [1.051, 7.166, 24.308], [-2.564, 7.731, 24.312], [-6.178, 8.291, 24.295], [-4.572, 4.898, 24.309], [-4.172, 11.126, 24.292], [-7.783, 11.689, 24.277], [-5.773, 14.52, 24.279], [-7.638, 13.756, 25.512], [-9.646, 10.918, 25.516], [2.808, 5.823, 25.528], [0.797, 2.99, 25.524], [-2.818, 3.564, 25.54], [-2.426, 9.796, 25.533], [-0.811, 6.396, 25.542], [-4.432, 6.962, 25.537], [-4.031, 13.191, 25.519], [-6.039, 10.355, 25.52]]}, "structure_relaxed_in_r2scan": {"lattice_angstrom": [[4.015, 5.667, 0.0], [-12.044, 11.333, 0.0], [-4.413, 0.763, 48.663]], "species": ["Ca", "Ca", "Ca", "Ca", "Ca", "Ca", "Ca", "Ca", "Ca", "Ca", "N", "N", "N", "N", "N", "N", "N", "N", "N", "N", "Ca", "Ca", "Ca", "Ca", "Ca", "Ca", "Ca", "Ca", "Ca", "Ca", "As", "As", "Ga", "As", "Ga", "As", "As", "Ga", "Ga", "Ca", "Al", "Al", "Al", "Al", "As", "Al", "As", "As", "As", "As", "As", "As", "As", "As", "As", "Ga", "Ga", "Ga", "Ga", "Ga", "Al", "Al", "Al", "Al", "Al", "As", "As", "As", "As", "As", "Ga", "As", "Ga", "As", "Ga", "As", "Ga", "As", "Ga", "As", "Al", "Al", "Al", "Al", "Al", "As", "As", "As", "As", "As", "Ga", "As", "Ga", "As", "Ga", "As", "Ga", "As", "Ga", "As", "Al", "Al", "Al", "Al", "Al", "As", "As", "As", "As", "As", "Ga", "As", "Ga", "As", "Ga", "As", "Ga", "As", "Ga", "As", "Al", "Al", "Al", "Al", "Al", "As", "As", "As", "As", "As", "Ga", "As", "Ga", "As", "Ga", "As", "Ga", "As", "Ga", "As", "As", "As", "As", "As", "As", "Al", "Al", "Al", "Al", "Al", "Ga", "Ga", "Ga", "Ga", "Ga", "As", "As", "As", "As", "As", "As", "As", "As", "As", "Al", "As", "Al", "Al", "Al", "Al", "Ca", "Ga", "Ga", "As", "As", "Ga", "Ga", "As", "As", "As", "Ca", "Ca", "Ca", "Ca", "Ca", "Ca", "Ca", "Ca", "Ca", "Ca", "N", "N", "N", "N", "N", "N", "N", "N", "N", "N", "Ca", "Ca", "Ca", "Ca", "Ca", "Ca", "Ca", "Ca", "Ca", "Ca", "Ca", "Ca", "Ca", "Ca", "Ca", "Ca", "Ca", "Ca", "Ca", "Ca", "N", "N", "N", "N", "N", "N", "N", "N", "N", "N", "Ca", "Ca", "Ca", "Ca", "Ca", "Ca", "Ca", "Ca", "Ca", "Ca"], "cartesian_positions_angstrom": [[-4.902, 14.316, -19.159], [-6.921, 11.436, -19.114], [-5.318, 8.04, -19.109], [-8.496, 14.897, -19.085], [-3.336, 10.81, -19.096], [-10.515, 12.049, -19.068], [-3.725, 4.579, -19.046], [-1.688, 7.449, -19.014], [-0.082, 4.089, -18.954], [1.89, 6.933, -18.96], [-6.766, 13.534, -18.022], [-7.236, 7.273, -18.023], [-8.803, 10.708, -17.973], [-3.615, 6.693, -17.949], [1.669, 2.794, -17.888], [3.654, 5.621, -17.915], [-1.646, 9.508, -17.893], [-2.002, 3.332, -17.831], [-5.188, 10.081, -17.839], [0.036, 6.138, -17.736], [-5.494, 5.912, -16.729], [-5.064, 12.206, -16.728], [-8.567, 12.798, -16.651], [-6.524, 15.562, -16.547], [-7.017, 9.273, -16.572], [-1.911, 5.376, -16.577], [-3.475, 8.667, -16.542], [-0.12, 1.918, -16.534], [1.915, 4.805, -16.523], [0.167, 8.228, -16.414], [-5.696, 7.515, -14.36], [-6.393, 13.26, -14.349], [-3.984, 5.467, -14.227], [-10.215, 12.799, -14.175], [-8.108, 11.261, -14.186], [2.009, 7.197, -14.143], [-1.997, 7.18, -14.152], [-8.122, 16.814, -14.131], [0.006, 6.059, -13.535], [-4.047, 12.47, -12.992], [-5.824, 8.63, -12.161], [-6.231, 14.349, -12.14], [-10.05, 14.075, -12.111], [-2.063, 2.863, -12.053], [-8.017, 9.906, -12.08], [-1.927, 8.469, -12.032], [-4.018, 4.309, -12.019], [-3.853, 9.909, -12.03], [-0.001, 4.206, -11.991], [-8.199, 15.679, -11.953], [-6.001, 12.759, -10.155], [-6.029, 7.131, -10.124], [-10.036, 12.727, -10.049], [1.987, 7.122, -10.023], [-1.988, 7.065, -10.02], [-8.013, 11.307, -10.064], [-4.029, 5.692, -10.031], [-3.971, 11.268, -9.995], [-8.065, 17.033, -9.961], [0.006, 5.657, -9.968], [-6.007, 14.141, -8.083], [-6.036, 8.489, -8.065], [-10.021, 14.145, -8.046], [-1.998, 8.498, -8.034], [-2.033, 2.854, -8.022], [-8.026, 9.916, -8.03], [-4.03, 4.272, -8.018], [-8.021, 15.563, -8.005], [0.011, 4.218, -7.996], [-4.019, 9.897, -7.991], [-8.029, 11.333, -6.022], [-6.022, 12.756, -6.022], [-4.015, 5.667, -6.022], [-2.007, 7.089, -6.022], [-4.015, 11.333, -6.022], [-6.022, 7.089, -6.022], [4.015, 5.667, -6.022], [-10.037, 12.756, -6.022], [0.0, 5.667, -6.022], [2.007, 7.089, -6.022], [-6.022, 14.167, -4.015], [-2.007, 8.5, -4.015], [-6.022, 8.5, -4.015], [2.007, 2.833, -4.015], [-2.007, 2.833, -4.015], [-8.029, 9.911, -4.015], [-4.015, 4.245, -4.015], [-4.015, 9.911, -4.015], [-8.029, 15.578, -4.015], [0.0, 4.245, -4.015], [-8.029, 11.333, -2.007], [-6.022, 12.756, -2.007], [-4.015, 5.667, -2.007], [-2.007, 7.089, -2.007], [-4.015, 11.333, -2.007], [-6.022, 7.089, -2.007], [4.015, 5.667, -2.007], [-10.037, 12.756, -2.007], [0.0, 5.667, -2.007], [2.007, 7.089, -2.007], [-6.022, 14.167, 0.0], [-2.007, 8.5, 0.0], [-6.022, 8.5, 0.0], [2.007, 2.833, 0.0], [-2.007, 2.833, 0.0], [-8.029, 9.911, 0.0], [-4.015, 4.245, 0.0], [-4.015, 9.911, 0.0], [-8.029, 15.578, 0.0], [0.0, 4.245, 0.0], [-8.029, 11.333, 2.007], [-6.022, 12.756, 2.007], [-4.015, 5.667, 2.007], [-2.007, 7.089, 2.007], [-4.015, 11.333, 2.007], [-6.022, 7.089, 2.007], [4.015, 5.667, 2.007], [-10.037, 12.756, 2.007], [0.0, 5.667, 2.007], [2.007, 7.089, 2.007], [-6.022, 14.167, 4.015], [-2.007, 8.5, 4.015], [-6.022, 8.5, 4.015], [2.007, 2.833, 4.015], [-2.007, 2.833, 4.015], [-8.029, 9.911, 4.015], [-4.015, 4.245, 4.015], [-4.015, 9.911, 4.015], [-8.029, 15.578, 4.015], [0.0, 4.245, 4.015], [-8.029, 11.333, 6.022], [-6.022, 12.756, 6.022], [-4.015, 5.667, 6.022], [-2.007, 7.089, 6.022], [-4.015, 11.333, 6.022], [-6.022, 7.089, 6.022], [4.015, 5.667, 6.022], [-10.037, 12.756, 6.022], [0.0, 5.667, 6.022], [2.007, 7.089, 6.022], [-8.049, 15.547, 7.983], [-8.036, 9.922, 8.018], [-3.999, 9.901, 8.009], [-4.01, 4.221, 8.011], [-0.012, 4.235, 8.029], [-6.024, 8.518, 8.014], [-6.019, 14.161, 8.026], [-10.067, 14.143, 8.048], [-2.005, 8.476, 8.042], [-2.003, 2.789, 8.086], [-4.056, 5.717, 9.934], [-8.028, 16.896, 9.984], [-8.027, 11.358, 10.0], [-3.988, 11.318, 9.997], [-0.007, 5.607, 10.056], [-5.983, 12.737, 10.02], [-6.047, 7.141, 10.031], [-10.066, 12.741, 10.089], [-2.002, 7.065, 10.067], [1.988, 7.07, 10.173], [-4.204, 4.324, 11.957], [-7.91, 15.515, 12.014], [-8.018, 9.942, 12.038], [-4.017, 9.969, 12.017], [-5.967, 14.103, 12.047], [-0.047, 4.161, 12.044], [-9.905, 14.263, 12.06], [-5.984, 8.543, 12.068], [-2.119, 8.448, 12.107], [-2.264, 2.94, 12.214], [-0.104, 1.07, 12.93], [-7.916, 11.786, 13.611], [-4.12, 6.104, 13.566], [-5.852, 12.856, 14.165], [-6.105, 7.284, 14.182], [-3.937, 11.113, 14.215], [-0.068, 5.309, 14.242], [-2.07, 7.131, 14.198], [-9.772, 13.13, 14.321], [1.585, 7.395, 14.36], [-7.586, 13.83, 16.564], [-5.862, 10.441, 16.589], [-9.567, 11.065, 16.616], [-3.915, 13.228, 16.598], [-2.305, 9.92, 16.639], [0.87, 3.203, 16.661], [2.861, 6.015, 16.68], [-4.253, 7.129, 16.672], [-2.596, 3.723, 16.669], [-0.633, 6.61, 16.757], [-7.416, 15.929, 17.742], [-7.819, 9.693, 17.731], [-4.146, 9.135, 17.924], [-6.142, 6.302, 17.914], [-5.753, 12.48, 17.916], [-9.357, 13.064, 17.953], [-0.496, 8.656, 17.933], [-0.909, 2.384, 17.962], [-2.505, 5.795, 17.955], [1.118, 5.208, 18.026], [-5.649, 14.568, 19.017], [-7.64, 11.728, 19.073], [-6.045, 8.362, 19.086], [-11.254, 12.336, 19.102], [-9.221, 15.159, 19.108], [-4.02, 11.2, 19.124], [-4.401, 5.026, 19.125], [-2.389, 7.863, 19.163], [-0.782, 4.455, 19.193], [1.238, 7.3, 19.2], [-7.516, 15.867, 23.022], [-9.526, 13.034, 23.025], [-1.092, 2.271, 23.056], [0.914, 5.107, 23.056], [-2.693, 5.67, 23.074], [-6.302, 6.228, 23.06], [-0.69, 8.501, 23.074], [-4.298, 9.062, 23.057], [-7.913, 9.625, 23.019], [-5.905, 12.46, 23.024], [-11.383, 12.26, 24.285], [-9.375, 15.091, 24.288], [-0.942, 4.33, 24.318], [1.066, 7.161, 24.321], [-2.547, 7.728, 24.336], [-6.163, 8.291, 24.307], [-4.556, 4.895, 24.33], [-4.156, 11.126, 24.305], [-7.772, 11.692, 24.271], [-5.762, 14.52, 24.276], [-7.629, 13.755, 25.501], [-9.639, 10.919, 25.502], [2.818, 5.819, 25.524], [0.806, 2.986, 25.521], [-2.807, 3.558, 25.545], [-2.416, 9.796, 25.553], [-0.798, 6.388, 25.552], [-4.42, 6.964, 25.556], [-4.025, 13.197, 25.523], [-6.034, 10.36, 25.521]]}}, {"contact_face": "(0001)", "contact_strains_percent": [5.8, -3.7], "area_angstrom2": 113.8, "formula": "Al36As75Ca60Ga39N30", "electron_barrier_eV": 0.64, "hole_barrier_eV": 1.1, "interface_energy_J_per_m2": -0.21, "rough_electron_barriers_at_the_semiconductors_upper_and_lower_faces_from_the_field_in_its_middle_eV": [0.74, 0.54], "k_mesh": [4, 2, 1], "largest_force_eV_per_angstrom": 0.243, "relaxation_settled": true, "thickest_mixed_layer_angstrom": 1.4, "contact_atoms": 90, "contact_atoms_over_3.6_angstrom_from_the_semiconductors": 64, "structure_from_the_learned_potential": {"lattice_angstrom": [[-8.029, 5.667, 0.0], [-4.015, -11.333, 0.0], [-1.758, 4.96, 48.608]], "species": ["Ca", "Ca", "Ca", "Ca", "Ca", "Ca", "Ca", "Ca", "Ca", "Ca", "N", "N", "N", "N", "N", "N", "N", "N", "N", "N", "Ca", "Ca", "Ca", "Ca", "Ca", "Ca", "Ca", "Ca", "Ca", "Ca", "As", "As", "As", "As", "Ga", "Ga", "Ga", "As", "Ga", "Ca", "Al", "Al", "As", "Al", "Al", "As", "Al", "As", "As", "As", "As", "As", "As", "As", "As", "Ga", "Ga", "Ga", "Ga", "Ga", "Al", "Al", "Al", "Al", "Al", "As", "As", "As", "As", "As", "Ga", "As", "Ga", "As", "Ga", "As", "Ga", "As", "Ga", "As", "Al", "Al", "Al", "Al", "Al", "As", "As", "As", "As", "As", "Ga", "As", "Ga", "As", "Ga", "As", "Ga", "As", "Ga", "As", "Al", "Al", "Al", "Al", "Al", "As", "As", "As", "As", "As", "Ga", "As", "Ga", "As", "Ga", "As", "Ga", "As", "Ga", "As", "Al", "Al", "Al", "Al", "Al", "As", "As", "As", "As", "As", "Ga", "As", "Ga", "As", "Ga", "As", "Ga", "As", "Ga", "As", "As", "As", "As", "As", "As", "Al", "Al", "Al", "Al", "Al", "Ga", "Ga", "Ga", "Ga", "As", "Ga", "As", "As", "As", "As", "As", "As", "As", "Al", "Al", "Al", "As", "Al", "Al", "As", "Ga", "Ga", "Ga", "As", "As", "As", "As", "As", "Ga", "Ga", "Ca", "Ca", "Ca", "Ca", "Ca", "Ca", "Ca", "Ca", "Ca", "Al", "N", "N", "N", "N", "N", "N", "N", "N", "N", "N", "Ca", "Ca", "Ca", "Ca", "Ca", "Ca", "Ca", "Ca", "Ca", "Ca", "Ca", "Ca", "Ca", "Ca", "Ca", "Ca", "Ca", "Ca", "Ca", "Ca", "N", "N", "N", "N", "N", "N", "N", "N", "N", "N", "Ca", "Ca", "Ca", "Ca", "Ca", "Ca", "Ca", "Ca", "Ca", "Ca"], "cartesian_positions_angstrom": [[-3.432, 2.363, -19.194], [-4.645, -6.736, -19.164], [-2.642, -1.08, -19.146], [-6.306, 0.06, -19.137], [-1.837, -4.45, -19.135], [-5.49, -3.309, -19.137], [-8.243, -5.611, -19.126], [-9.083, -2.211, -19.108], [-3.817, -10.165, -19.09], [-7.056, 3.501, -19.048], [-4.149, 0.4, -18.073], [-5.33, -8.654, -18.022], [-6.107, -5.239, -18.012], [-9.746, -4.137, -17.992], [-2.494, -6.367, -17.953], [-8.915, -7.51, -17.945], [-3.306, -2.935, -17.942], [-7.759, 1.564, -17.914], [-6.96, -1.808, -17.859], [-0.453, -0.715, -17.778], [-5.478, 1.922, -16.757], [-2.025, 0.771, -16.752], [-3.991, -4.824, -16.709], [-4.798, -1.504, -16.663], [-8.456, -0.302, -16.647], [-7.608, -3.741, -16.616], [-3.245, -8.222, -16.619], [-6.694, -7.129, -16.599], [-1.167, -2.615, -16.584], [-10.269, -5.945, -16.558], [-9.75, -3.668, -14.345], [-6.39, -9.242, -14.295], [-5.818, -4.148, -14.244], [-2.082, -4.408, -14.196], [-8.016, -5.566, -14.228], [-3.869, 0.048, -14.177], [-4.136, -6.099, -14.166], [-6.054, 1.442, -14.034], [-8.054, 0.346, -13.414], [-4.081, -10.219, -13.005], [-5.863, -2.88, -12.168], [-2.026, -2.928, -12.133], [-8.056, 4.126, -12.16], [-9.897, -2.701, -12.09], [-6.256, -8.285, -12.056], [-3.926, -1.379, -12.108], [-6.009, 2.854, -12.019], [-8.173, -6.848, -12.065], [-4.04, -7.132, -11.964], [-7.872, -1.435, -11.857], [-2.016, 1.422, -10.136], [-10.097, -4.234, -10.108], [-5.999, -4.219, -10.078], [-2.002, -4.28, -10.06], [-5.964, 1.431, -10.008], [-8.06, 5.527, -10.082], [-3.991, -0.042, -10.051], [-8.053, -5.589, -10.008], [-4.021, -5.684, -9.989], [-7.978, 0.036, -9.898], [-6.026, -8.53, -8.065], [-10.068, -2.854, -8.052], [-2.013, -2.859, -8.047], [-6.003, -2.844, -8.04], [-5.996, 2.843, -8.018], [-8.015, -7.073, -8.038], [-4.002, -1.432, -8.025], [-8.033, 4.224, -8.02], [-4.031, -7.11, -8.005], [-8.034, -1.463, -7.985], [-8.029, -5.667, -6.022], [-6.022, 1.422, -6.022], [-8.029, 0.0, -6.022], [-10.037, -4.245, -6.022], [-4.015, -5.667, -6.022], [-6.022, -9.911, -6.022], [-4.015, 0.0, -6.022], [-6.022, -4.245, -6.022], [0.0, 0.0, -6.022], [-2.007, -4.245, -6.022], [-6.022, 2.833, -4.015], [-10.037, -2.833, -4.015], [-6.022, -8.5, -4.015], [-6.022, -2.833, -4.015], [-2.007, -2.833, -4.015], [-8.029, -7.089, -4.015], [-8.029, -1.422, -4.015], [-4.015, -7.089, -4.015], [-4.015, -1.422, -4.015], [-8.029, 4.245, -4.015], [-8.029, -5.667, -2.007], [-6.022, 1.422, -2.007], [-8.029, 0.0, -2.007], [-10.037, -4.245, -2.007], [-4.015, -5.667, -2.007], [-6.022, -9.911, -2.007], [-4.015, 0.0, -2.007], [-6.022, -4.245, -2.007], [0.0, 0.0, -2.007], [-2.007, -4.245, -2.007], [-6.022, 2.833, 0.0], [-10.037, -2.833, 0.0], [-6.022, -8.5, 0.0], [-6.022, -2.833, 0.0], [-2.007, -2.833, 0.0], [-8.029, -7.089, 0.0], [-8.029, -1.422, 0.0], [-4.015, -7.089, 0.0], [-4.015, -1.422, 0.0], [-8.029, 4.245, 0.0], [-8.029, -5.667, 2.007], [-6.022, 1.422, 2.007], [-8.029, 0.0, 2.007], [-10.037, -4.245, 2.007], [-4.015, -5.667, 2.007], [-6.022, -9.911, 2.007], [-4.015, 0.0, 2.007], [-6.022, -4.245, 2.007], [0.0, 0.0, 2.007], [-2.007, -4.245, 2.007], [-6.022, 2.833, 4.015], [-10.037, -2.833, 4.015], [-6.022, -8.5, 4.015], [-6.022, -2.833, 4.015], [-2.007, -2.833, 4.015], [-8.029, -7.089, 4.015], [-8.029, -1.422, 4.015], [-4.015, -7.089, 4.015], [-4.015, -1.422, 4.015], [-8.029, 4.245, 4.015], [-8.029, -5.667, 6.022], [-6.022, 1.422, 6.022], [-8.029, 0.0, 6.022], [-10.037, -4.245, 6.022], [-4.015, -5.667, 6.022], [-6.022, -9.911, 6.022], [-4.015, 0.0, 6.022], [-6.022, -4.245, 6.022], [0.0, 0.0, 6.022], [-2.007, -4.245, 6.022], [-8.031, -1.44, 8.001], [-8.029, -7.112, 8.009], [-4.019, -7.098, 8.016], [-8.034, 4.234, 8.039], [-4.023, -1.409, 8.076], [-10.047, -2.839, 8.02], [-6.011, -2.835, 8.031], [-6.024, -8.518, 8.033], [-2.018, -2.831, 8.036], [-6.03, 2.821, 8.042], [-8.019, 0.016, 9.956], [-8.036, -5.676, 9.98], [-3.998, -5.653, 9.994], [-8.056, 5.646, 10.056], [-10.046, -4.278, 10.01], [-4.035, -0.014, 10.133], [-6.014, -4.248, 10.046], [-2.034, 1.407, 10.047], [-1.998, -4.222, 10.068], [-6.028, 1.45, 10.094], [-7.995, -1.54, 11.903], [-4.022, -7.118, 11.942], [-8.073, -7.11, 12.003], [-10.081, -2.859, 11.989], [-6.034, -8.518, 12.042], [-5.899, -2.882, 12.094], [-8.077, 4.361, 12.146], [-2.007, -2.792, 12.098], [-6.131, 2.872, 12.127], [-3.995, -1.365, 12.232], [-8.053, 0.291, 13.396], [-7.998, -5.264, 13.532], [-3.927, -6.113, 14.157], [-5.854, -4.339, 14.119], [-1.978, -4.238, 14.128], [-9.977, -4.02, 14.145], [-6.115, 1.441, 14.167], [-2.163, 1.716, 14.167], [-0.121, 0.027, 14.306], [-4.032, -0.145, 14.496], [-7.158, -3.22, 16.492], [-8.774, 3.443, 16.502], [-6.167, -6.728, 16.52], [-10.764, -2.149, 16.537], [-3.579, -4.312, 16.553], [-7.841, 0.219, 16.601], [-10.009, -5.603, 16.602], [-4.885, 2.252, 16.669], [-1.524, 1.131, 16.797], [-4.269, -0.989, 17.229], [-8.571, -1.711, 17.74], [-7.705, -5.119, 17.777], [-4.9, -2.7, 17.838], [-4.148, -6.21, 17.926], [-6.478, 3.842, 17.921], [-9.237, 1.666, 17.954], [-5.526, 0.347, 17.936], [-11.382, -4.066, 17.969], [-2.46, -0.722, 17.92], [-6.884, -8.538, 17.995], [-5.63, -4.728, 19.009], [-9.215, -3.648, 19.006], [-10.022, -0.257, 19.025], [-8.354, -7.009, 19.055], [-6.489, -1.425, 19.112], [-7.141, 1.983, 19.112], [-7.931, 5.324, 19.163], [-4.773, -8.145, 19.146], [-2.746, -2.62, 19.18], [-3.556, 0.922, 19.3], [-2.107, -0.741, 23.013], [-6.532, 3.787, 23.001], [-6.927, -8.677, 23.035], [-9.338, 1.523, 23.001], [-5.724, 0.392, 23.013], [-4.123, -6.412, 23.01], [-8.536, -1.88, 22.996], [-4.927, -3.015, 23.004], [-11.351, -4.15, 23.004], [-7.733, -5.282, 22.999], [-2.773, -2.646, 24.253], [-7.19, 1.889, 24.25], [-3.57, 0.76, 24.291], [-10.0, -0.378, 24.246], [-6.387, -1.512, 24.25], [-4.777, -8.31, 24.261], [-9.197, -3.78, 24.24], [-5.584, -4.913, 24.252], [-7.991, 5.29, 24.261], [-8.394, -7.175, 24.256], [-1.422, 1.125, 25.499], [-9.856, -5.676, 25.477], [-6.241, -6.806, 25.492], [-8.653, 3.388, 25.485], [-5.042, 2.261, 25.495], [-3.429, -4.543, 25.479], [-7.85, -0.01, 25.478], [-4.234, -1.147, 25.489], [-10.655, -2.278, 25.477], [-7.048, -3.411, 25.475]]}, "structure_relaxed_in_r2scan": {"lattice_angstrom": [[-8.029, 5.667, 0.0], [-4.015, -11.333, 0.0], [-1.629, 5.287, 48.697]], "species": ["Ca", "Ca", "Ca", "Ca", "Ca", "Ca", "Ca", "Ca", "Ca", "Ca", "N", "N", "N", "N", "N", "N", "N", "N", "N", "N", "Ca", "Ca", "Ca", "Ca", "Ca", "Ca", "Ca", "Ca", "Ca", "Ca", "As", "As", "As", "As", "Ga", "Ga", "Ga", "As", "Ga", "Ca", "Al", "Al", "As", "Al", "Al", "As", "Al", "As", "As", "As", "As", "As", "As", "As", "As", "Ga", "Ga", "Ga", "Ga", "Ga", "Al", "Al", "Al", "Al", "Al", "As", "As", "As", "As", "As", "Ga", "As", "Ga", "As", "Ga", "As", "Ga", "As", "Ga", "As", "Al", "Al", "Al", "Al", "Al", "As", "As", "As", "As", "As", "Ga", "As", "Ga", "As", "Ga", "As", "Ga", "As", "Ga", "As", "Al", "Al", "Al", "Al", "Al", "As", "As", "As", "As", "As", "Ga", "As", "Ga", "As", "Ga", "As", "Ga", "As", "Ga", "As", "Al", "Al", "Al", "Al", "Al", "As", "As", "As", "As", "As", "Ga", "As", "Ga", "As", "Ga", "As", "Ga", "As", "Ga", "As", "As", "As", "As", "As", "As", "Al", "Al", "Al", "Al", "Al", "Ga", "Ga", "Ga", "Ga", "As", "Ga", "As", "As", "As", "As", "As", "As", "As", "Al", "Al", "Al", "As", "Al", "Al", "As", "Ga", "Ga", "Ga", "As", "As", "As", "As", "As", "Ga", "Ga", "Ca", "Ca", "Ca", "Ca", "Ca", "Ca", "Ca", "Ca", "Ca", "Al", "N", "N", "N", "N", "N", "N", "N", "N", "N", "N", "Ca", "Ca", "Ca", "Ca", "Ca", "Ca", "Ca", "Ca", "Ca", "Ca", "Ca", "Ca", "Ca", "Ca", "Ca", "Ca", "Ca", "Ca", "Ca", "Ca", "N", "N", "N", "N", "N", "N", "N", "N", "N", "N", "Ca", "Ca", "Ca", "Ca", "Ca", "Ca", "Ca", "Ca", "Ca", "Ca"], "cartesian_positions_angstrom": [[-3.414, 2.393, -19.181], [-4.64, -6.708, -19.166], [-2.628, -1.063, -19.182], [-6.3, 0.063, -19.178], [-1.828, -4.435, -19.161], [-5.476, -3.3, -19.15], [-8.231, -5.595, -19.115], [-9.083, -2.193, -19.114], [-3.82, -10.125, -19.107], [-7.039, 3.52, -19.067], [-4.138, 0.414, -18.12], [-5.327, -8.616, -18.004], [-6.106, -5.208, -17.991], [-9.744, -4.116, -17.991], [-2.486, -6.346, -17.962], [-8.888, -7.466, -17.869], [-3.291, -2.922, -17.969], [-7.736, 1.587, -17.949], [-6.954, -1.796, -17.868], [-0.436, -0.686, -17.806], [-5.497, 1.89, -16.793], [-2.016, 0.791, -16.75], [-3.958, -4.81, -16.727], [-4.774, -1.471, -16.717], [-8.439, -0.253, -16.668], [-7.588, -3.712, -16.649], [-3.237, -8.213, -16.634], [-6.65, -7.118, -16.59], [-1.161, -2.596, -16.608], [-10.32, -5.933, -16.62], [-9.775, -3.818, -14.335], [-6.385, -9.193, -14.308], [-5.79, -4.217, -14.215], [-2.088, -4.363, -14.212], [-7.924, -5.238, -13.714], [-3.846, 0.019, -14.254], [-4.024, -6.184, -14.192], [-6.071, 1.451, -14.065], [-8.064, 0.357, -13.434], [-4.152, -10.249, -12.94], [-5.864, -2.865, -12.118], [-2.045, -2.929, -12.12], [-8.076, 4.117, -12.117], [-9.905, -2.729, -12.035], [-6.224, -8.287, -12.056], [-3.934, -1.364, -12.122], [-6.066, 2.81, -12.034], [-8.183, -6.904, -11.972], [-4.019, -7.151, -11.948], [-7.887, -1.446, -11.896], [-2.019, 1.418, -10.14], [-10.097, -4.247, -10.08], [-5.989, -4.238, -10.067], [-2.008, -4.276, -10.052], [-5.966, 1.424, -10.015], [-8.061, 5.521, -10.049], [-3.995, -0.048, -10.053], [-8.052, -5.568, -9.936], [-4.002, -5.687, -9.974], [-7.988, 0.035, -9.918], [-6.013, -8.53, -8.065], [-10.069, -2.841, -8.041], [-2.019, -2.854, -8.041], [-6.004, -2.839, -8.038], [-5.993, 2.84, -8.021], [-8.005, -7.084, -8.021], [-4.006, -1.425, -8.024], [-8.031, 4.217, -8.005], [-4.028, -7.102, -7.996], [-8.035, -1.454, -7.996], [-8.029, -5.667, -6.022], [-6.022, 1.422, -6.022], [-8.029, 0.0, -6.022], [-10.037, -4.245, -6.022], [-4.015, -5.667, -6.022], [-6.022, -9.911, -6.022], [-4.015, 0.0, -6.022], [-6.022, -4.245, -6.022], [0.0, 0.0, -6.022], [-2.007, -4.245, -6.022], [-6.022, 2.833, -4.015], [-10.037, -2.833, -4.015], [-6.022, -8.5, -4.015], [-6.022, -2.833, -4.015], [-2.007, -2.833, -4.015], [-8.029, -7.089, -4.015], [-8.029, -1.422, -4.015], [-4.015, -7.089, -4.015], [-4.015, -1.422, -4.015], [-8.029, 4.245, -4.015], [-8.029, -5.667, -2.007], [-6.022, 1.422, -2.007], [-8.029, 0.0, -2.007], [-10.037, -4.245, -2.007], [-4.015, -5.667, -2.007], [-6.022, -9.911, -2.007], [-4.015, 0.0, -2.007], [-6.022, -4.245, -2.007], [0.0, 0.0, -2.007], [-2.007, -4.245, -2.007], [-6.022, 2.833, 0.0], [-10.037, -2.833, 0.0], [-6.022, -8.5, 0.0], [-6.022, -2.833, 0.0], [-2.007, -2.833, 0.0], [-8.029, -7.089, 0.0], [-8.029, -1.422, 0.0], [-4.015, -7.089, 0.0], [-4.015, -1.422, 0.0], [-8.029, 4.245, 0.0], [-8.029, -5.667, 2.007], [-6.022, 1.422, 2.007], [-8.029, 0.0, 2.007], [-10.037, -4.245, 2.007], [-4.015, -5.667, 2.007], [-6.022, -9.911, 2.007], [-4.015, 0.0, 2.007], [-6.022, -4.245, 2.007], [0.0, 0.0, 2.007], [-2.007, -4.245, 2.007], [-6.022, 2.833, 4.015], [-10.037, -2.833, 4.015], [-6.022, -8.5, 4.015], [-6.022, -2.833, 4.015], [-2.007, -2.833, 4.015], [-8.029, -7.089, 4.015], [-8.029, -1.422, 4.015], [-4.015, -7.089, 4.015], [-4.015, -1.422, 4.015], [-8.029, 4.245, 4.015], [-8.029, -5.667, 6.022], [-6.022, 1.422, 6.022], [-8.029, 0.0, 6.022], [-10.037, -4.245, 6.022], [-4.015, -5.667, 6.022], [-6.022, -9.911, 6.022], [-4.015, 0.0, 6.022], [-6.022, -4.245, 6.022], [0.0, 0.0, 6.022], [-2.007, -4.245, 6.022], [-8.027, -1.435, 8.0], [-8.026, -7.104, 8.007], [-4.017, -7.087, 8.013], [-8.031, 4.242, 8.03], [-4.018, -1.404, 8.069], [-10.048, -2.832, 8.019], [-6.005, -2.836, 8.034], [-6.021, -8.512, 8.031], [-2.013, -2.828, 8.036], [-6.026, 2.826, 8.04], [-8.012, 0.026, 9.952], [-8.043, -5.662, 9.974], [-3.992, -5.656, 9.997], [-8.059, 5.647, 10.047], [-10.055, -4.276, 9.998], [-4.025, -0.021, 10.131], [-6.012, -4.258, 10.042], [-2.032, 1.41, 10.038], [-1.994, -4.221, 10.063], [-6.017, 1.447, 10.083], [-7.989, -1.548, 11.889], [-4.016, -7.124, 11.934], [-8.07, -7.111, 11.985], [-10.073, -2.866, 11.984], [-6.033, -8.517, 12.04], [-5.905, -2.896, 12.09], [-8.069, 4.36, 12.13], [-1.997, -2.798, 12.099], [-6.123, 2.868, 12.113], [-3.998, -1.376, 12.228], [-8.047, 0.292, 13.366], [-7.986, -5.277, 13.531], [-3.93, -6.097, 14.138], [-5.849, -4.348, 14.11], [-1.969, -4.259, 14.125], [-9.965, -4.029, 14.141], [-6.112, 1.432, 14.147], [-2.165, 1.691, 14.145], [-0.11, 0.03, 14.287], [-4.022, -0.147, 14.476], [-7.189, -3.244, 16.465], [-8.763, 3.441, 16.487], [-6.164, -6.73, 16.523], [-10.773, -2.153, 16.54], [-3.584, -4.315, 16.55], [-7.887, 0.216, 16.582], [-10.017, -5.6, 16.606], [-4.894, 2.24, 16.655], [-1.528, 1.136, 16.789], [-4.26, -0.99, 17.21], [-8.582, -1.724, 17.718], [-7.718, -5.138, 17.758], [-4.895, -2.71, 17.82], [-4.15, -6.22, 17.916], [-6.487, 3.828, 17.886], [-9.242, 1.653, 17.938], [-5.519, 0.345, 17.93], [-11.39, -4.074, 17.951], [-2.448, -0.724, 17.919], [-6.887, -8.559, 17.977], [-5.634, -4.732, 18.999], [-9.225, -3.657, 19.001], [-10.029, -0.262, 19.026], [-8.357, -7.029, 19.037], [-6.482, -1.43, 19.082], [-7.137, 1.974, 19.095], [-7.946, 5.311, 19.138], [-4.779, -8.156, 19.14], [-2.749, -2.621, 19.167], [-3.559, 0.906, 19.296], [-2.099, -0.74, 23.039], [-6.526, 3.785, 23.023], [-6.927, -8.678, 23.041], [-9.332, 1.524, 23.017], [-5.724, 0.392, 23.035], [-4.118, -6.406, 23.017], [-8.535, -1.878, 23.003], [-4.923, -3.009, 23.017], [-11.351, -4.15, 23.016], [-7.732, -5.278, 23.006], [-2.766, -2.642, 24.271], [-7.182, 1.894, 24.277], [-3.566, 0.764, 24.294], [-9.992, -0.37, 24.266], [-6.38, -1.506, 24.273], [-4.77, -8.303, 24.274], [-9.19, -3.772, 24.257], [-5.576, -4.905, 24.266], [-7.981, 5.298, 24.287], [-8.386, -7.168, 24.278], [-1.415, 1.136, 25.517], [-9.848, -5.666, 25.494], [-6.237, -6.797, 25.503], [-8.646, 3.393, 25.507], [-5.035, 2.265, 25.51], [-3.427, -4.537, 25.494], [-7.847, -0.008, 25.498], [-4.23, -1.14, 25.504], [-10.65, -2.27, 25.489], [-7.047, -3.405, 25.489]]}}], "notes_on_the_results": {"notes": ["a negative interface energy may mean that the two crystals gain by reacting, or may come from where a free chemical potential was put in its range. The barrier is that of the arrangements found, and another search could give a different one", "the search could add or remove atoms at the chemical potentials given, as if from a reservoir, and the interface energy includes what that gained; had the two crystals been their only source, with pure elements left over or the alloy's proportions shifted, the same cells would give −0.19 J/m², or less if those elements reacted in turn"]}, "run_times": ["structure search with the learned potential PET-MAD, 3 runs (87 to 240 atoms): 313 to 868 s each on 16 vCPUs (AMD EPYC).", "r²SCAN relaxation in our DFT code, 2 runs (240 atoms): 338 to 510 s each on 60 vCPUs (AMD EPYC).", "r²SCAN single point in our DFT code (240 atoms): 713 s on 60 vCPUs (AMD EPYC).", "r²SCAN single point in our DFT code (240 atoms): 261 s on 60 vCPUs (AMD EPYC)."]}